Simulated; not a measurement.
{"property": "formation energy and charge levels of a defect in a 2D semiconductor or insulator", "host": "monolayer HfSe₂ (1T)", "formula": "HfSe2", "defect": "Ge on a site of Hf", "symbol": "Ge_Hf", "series": ["Atoms on a site of Hf, in monolayer HfSe₂, with what is put in changing", "Monolayers with Ge on the site of a cation, with the host changing"], "method": "Plane-wave PAW DFT in our DFT code, on a free-standing monolayer that repeats only in its plane, with no symmetry and no vibrations. r²SCAN+rVV10 made 74 rough relaxations in a cell of 36 sites at one k-point, from different sites, remade bonds, random moves and net spins, and from the lowest neutral shapes among 120 relaxations in a learned potential. The search had no starts from the learned potential PET-MAD. In 3,051 other cases its starts gave a neutral form over 0.1 eV (4% of a typical gap) below the other first starts' in 1.0%, and such a form of another defect in 2.4%. That test covered only neutral states. r²SCAN+rVV10 relaxed the lowest few at each charge in the main cell of 108 sites at Γ, and HSE06, which has no dispersion here, relaxed the lowest few of those, and each charge's shape at the next. r²SCAN+rVV10 also tried HSE06's lowest. rev-vdW-DF2 relaxed only r²SCAN+rVV10's lowest, or failing that HSE06's. Each of these three functionals has its own lattice, which is held. Forces were brought under 0.025 eV/Å. The charges from −2 to +2 were tried. The screened hybrid is a single point on HSE06's structure. It is r²SCAN with a share of exact exchange that follows the sheet's calculated screening, from 8% at short range to 100% at long range. Spin–orbit coupling is only in the values that name it, which are single points with any moment along the normal. Each listed charge's lowest state in the main cell was tested by our DFT code's search for lower electronic states. A charged cell is corrected to a lone defect by our own form of the dielectric-slab correction (after Komsa and others, Phys. Rev. X 4, 031044), with r²SCAN+rVV10's static polarisabilities and the far atoms' potentials.", "lab_check_and_known_error": "This kind missed its lab check for levels, sites and ionisation energies, and passed it for the type of doping. The levels were measured by tunnelling in Mo and W dichalcogenides on substrates, while these sheets are free, and are themselves uncertain by 0.1 to 0.35 eV. With spin–orbit shifts added, HSE06's one-electron levels missed 21 measured depths by 0.30 eV on average (14% of the gap, against a mark of 10%), mostly by being shallower, and ordered 87% of clearly different pairs rightly. Its charge transition levels missed 12 by 0.29 eV (15%), the screened hybrid's by 0.27 (14%), and both ordered only 55% rightly. HSE06 had the measured type of doping in 24 of 26 cases, and the site, shape or spin in 10 of 14, some of them measured on thicker crystals, and two hosts' ionisation energies missed by 3% on average. Before doubtful measurements were set aside those were 25 of 29, 10 of 15 and, for three hosts, 6%. No formation energy was checked against a measurement. In r²SCAN+rVV10, and mostly in Mo and W dichalcogenides, a cell about twice as large moved formation energies and levels by 0.02 eV on average (under 1% of the mean energy or gap), though a shallow carrier's can move by 0.2. In that functional VASP repeated 49 formation energies to 0.02 eV on average (0.7% of their mean size), and 99 levels to under 0.01 eV (0.3% of the gap). In 59 cases from across this kind, a search with three times the starts found an HSE06 state that was over 0.1 eV lower (4% of a typical gap) at 10 of 195 charges, by up to 0.85 eV, though at none in a Mo or W dichalcogenide.", "definitions": "A defect counts as named while its guests stay near their sites and no other atom leaves its own by most of a bond. Other defects of the same atoms, such as swaps, weren't searched in full. Charge transition levels are thermodynamic, between the lowest shapes and spins found at each charge, and include the weakly screened energy of charging a sheet in vacuum. Of the band gaps, only the screened hybrid's and G₀W₀'s have that energy too, so a level just beyond another method's edge (a negative depth) can be inside a free sheet's gap. The screened hybrid's depths can be a few tenths of an eV too large, as its gap is mostly wider than G₀W₀'s and lacks spin–orbit coupling. A substrate or a dielectric would narrow the gap, and make donors and acceptors shallower. A carrier spreads over the cell if its mean weight on the outer half of the atoms is over 60% of that on all. A charge that is only such a carrier isn't counted, and a method that doesn't hold a charge has no value for its levels. A defect that is positive at mid-gap acts as a donor, and one that is negative as an acceptor, while a neutral one may still be a deep trap. There two charges are given where a level lies within 0.1 eV, and a neutral defect's spread carrier counts as given up. The screening length is 2π times the in-plane polarisability. One-electron levels are Kohn–Sham eigenvalues above that method's valence band, aligned by the far atoms with no charge correction. They're among the ten bands on either side of the last filled one, less those that spread over the cell. Without spin or spin–orbit coupling each holds two electrons. HSE06's solid reservoirs have r²SCAN+rVV10's cells, which are scaled to its own minimum unless they hold layers, chains or molecules. In a limit that is rich in one of the host's elements, the monolayer sets the other's, and no further compound is considered. A method in which the monolayer is unstable against its elements has no such limits. Heights count from the bent sheet, and nearest atoms are in Å from the defect's middle, with z along the normal. Moments are Hirshfeld's. A small v is a vacancy.", "notes": ["Ge_Hf(+2) is counted, in r²SCAN+rVV10 and the runs that start from it, with another shape. There: One Se lies 0.25 Å inwards and 1.33 Å sideways from a site of Se, with 1 Ge at 2.40 Å, 1 Se at 2.42 Å and 1 Hf at 3.09 Å. From it, that site's other neighbours are 1 Hf at 3.94 Å. One Ge lies 0.97 Å along the normal and 0.22 Å sideways from a site of Hf, with 4 Se at 2.37 (×3) and 2.40 Å. From it, that site's other neighbours are 2 Se at 3.45 and 3.71 Å. Those two sites are 2.67 Å apart. The sheet bends by 0.2 Å across the cell.", "In HSE06 the level to the charge +1 lies well inside the valence band, and isn't listed.", "In HSE06 the charge -1 is stable over less than 0.15 eV, which is within the method's error."], "host_values": {"lattice_constants_Å": {"HSE06": [3.771], "r²SCAN+rVV10": [3.755], "rev-vdW-DF2": [3.75]}, "bonds_in_HSE06_Å": {"Hf–Se": [2.68]}, "band_gap_eV": {"HSE06": 1.36, "screened hybrid": 2.06, "r²SCAN+rVV10": 0.95, "rev-vdW-DF2": 0.57, "r²SCAN+rVV10 with spin–orbit coupling": 0.78, "G₀W₀ from r²SCAN, on HSE06's structure": 2.03}, "valence_band_from_the_vacuum_eV": {"HSE06": -6.14, "screened hybrid": -6.49, "r²SCAN+rVV10": -5.9, "rev-vdW-DF2": -5.69, "r²SCAN+rVV10 with spin–orbit coupling": -5.71}, "static_screening_length_in_r²SCAN+rVV10_Å": 133.8, "formation_energy_eV_per_formula_unit": {"HSE06": -4.65, "r²SCAN+rVV10": -4.4, "rev-vdW-DF2": -3.82}}, "formation_energy_when_neutral_eV": {"from diamond-structure Ge and hcp Hf": {"HSE06": 4.65, "r²SCAN+rVV10": 4.67, "rev-vdW-DF2": 4.08}, "on the two limits": "They are lower bounds, since a guest's own compounds with the host's elements may form first, which can raise them by several eV.", "Hf-rich, with Ge from diamond-structure Ge": {"HSE06": 4.65, "r²SCAN+rVV10": 4.67, "rev-vdW-DF2": 4.08}, "Se-rich, with Ge from diamond-structure Ge": {"HSE06": 0.0, "r²SCAN+rVV10": 0.26, "rev-vdW-DF2": 0.26}}, "charge_with_the_Fermi_level_at_mid_gap": {"HSE06": "0", "screened hybrid": "0 or -1", "r²SCAN+rVV10": "0 or -1", "rev-vdW-DF2": "-1"}, "charges_stable_within_the_gap": {"HSE06": [0, -1, -2], "screened hybrid": [0, -1, -2]}, "charge_transition_levels": [{"transition": "(+2/0)", "caution": "Some of these results are doubtful; see the notes after them.", "from_the_vacuum_eV": {"HSE06": -6.4, "screened hybrid": -6.51, "r²SCAN+rVV10": -6.48, "r²SCAN+rVV10 with spin–orbit coupling": -6.47}, "above_the_valence_band_eV": {"HSE06": -0.27, "screened hybrid": -0.01, "r²SCAN+rVV10": -0.58, "r²SCAN+rVV10 with spin–orbit coupling": -0.75}, "below_the_conduction_band_eV": {"HSE06": 1.63, "screened hybrid": 2.07, "r²SCAN+rVV10": 1.54, "r²SCAN+rVV10 with spin–orbit coupling": 1.54}, "notes_on_the_results": {"caution": ["At the charge +2, r²SCAN+rVV10 has another shape or spin than HSE06, and rev-vdW-DF2 starts from that."]}}, {"transition": "(0/-1)", "caution": "Some of these results are doubtful; see the notes after them.", "from_the_vacuum_eV": {"HSE06": -5.32, "screened hybrid": -5.4, "r²SCAN+rVV10": -5.43, "rev-vdW-DF2": -5.61, "r²SCAN+rVV10 with spin–orbit coupling": -5.43}, "above_the_valence_band_eV": {"HSE06": 0.82, "screened hybrid": 1.09, "r²SCAN+rVV10": 0.47, "rev-vdW-DF2": 0.08, "r²SCAN+rVV10 with spin–orbit coupling": 0.29}, "below_the_conduction_band_eV": {"HSE06": 0.55, "screened hybrid": 0.96, "r²SCAN+rVV10": 0.48, "rev-vdW-DF2": 0.49, "r²SCAN+rVV10 with spin–orbit coupling": 0.49}, "notes_on_the_results": {"caution": ["In rev-vdW-DF2 a carrier spreads over the cell, unlike in HSE06."]}}, {"transition": "(-1/-2)", "caution": "Some of these results are doubtful; see the notes after them.", "from_the_vacuum_eV": {"HSE06": -5.22, "screened hybrid": -5.25, "r²SCAN+rVV10": -5.19, "rev-vdW-DF2": -5.21, "r²SCAN+rVV10 with spin–orbit coupling": -5.18}, "above_the_valence_band_eV": {"HSE06": 0.92, "screened hybrid": 1.25, "r²SCAN+rVV10": 0.71, "rev-vdW-DF2": 0.49, "r²SCAN+rVV10 with spin–orbit coupling": 0.54}, "below_the_conduction_band_eV": {"HSE06": 0.45, "screened hybrid": 0.81, "r²SCAN+rVV10": 0.24, "rev-vdW-DF2": 0.08, "r²SCAN+rVV10 with spin–orbit coupling": 0.25}, "notes_on_the_results": {"caution": ["In rev-vdW-DF2 a carrier spreads over the cell, unlike in HSE06."]}}], "agreement_of_the_methods": "HSE06, r²SCAN+rVV10 and rev-vdW-DF2 agree on the sign of the formation energy from the elements, and span 0.59 eV, or 13% of the largest. HSE06, screened hybrid, r²SCAN+rVV10 and rev-vdW-DF2 disagree on its charge at mid-gap, though a level lies close to there. From the vacuum, the 3 functionals' (+2/0) levels span 0.11 eV, or 8% of HSE06's gap. From the vacuum, the 4 functionals' (0/-1) levels span 0.29 eV, or 21% of HSE06's gap. From the vacuum, the 4 functionals' (-1/-2) levels span 0.06 eV, or 4% of HSE06's gap.", "states": [{"charge": 2, "method": "HSE06", "net_spin_μB": 0, "structure": "One Ge lies 0.13 Å along the normal and 0.70 Å sideways from a site of Hf, with 4 Se at 2.38 Å and 2 Hf at 3.26 and 3.49 Å. From it, that site's other neighbours are 2 Se at 3.54 and 4.05 Å. Of the host's atoms, these have drawn together: Se–Se from 3.77 to 2.39 Å. Of the host's atoms, these have drawn apart: Hf–Se from 2.68 to 3.36 Å. The sheet bends by 0.3 Å across the cell.", "Bader_charges_e": ["Ge +1.05"], "one_electron_levels_in_the_gap_eV": {"HSE06": ["1.24: empty, 48% on Hf, 44% on Se, 8% on Ge"], "r²SCAN+rVV10 with spin–orbit coupling": ["0.59 (×2): empty"]}, "charge_correction_eV": 1.73, "nearest_atoms": ["Ge 0.00 0.00 -0.12", "Se -0.81 1.88 1.10", "Se -0.83 -1.89 -1.29", "Se 1.37 -0.97 1.56", "Se 1.33 1.10 -1.76", "Se -2.67 -1.05 1.96", "Hf 3.26 0.06 -0.12", "Se -3.54 1.22 -1.65", "Hf 1.25 -3.26 0.03", "Hf 1.24 3.38 -0.17", "Hf -2.66 -3.13 0.46", "Hf -4.49 -0.03 0.56", "Hf -2.73 3.42 -0.11", "Se 3.05 -2.14 -1.61", "Se 3.06 2.24 1.41"], "next_states_found": [{"higher_by_eV": {"HSE06": 0.03}, "net_spin_μB": 0, "structure": "One Ge lies 0.72 Å along the normal and 0.40 Å sideways from a site of Hf, with 4 Se at 2.35 and 2.39 (×3) Å. From it, that site's other neighbours are 2 Se at 3.58 and 4.05 Å. Of the host's atoms, these have drawn together: Se–Se from 3.77 to 2.39 Å. Of the host's atoms, these have drawn apart: Hf–Se from 2.68 to 3.51 Å. The sheet bends by 0.4 Å across the cell."}, {"higher_by_eV": {"HSE06": 0.04}, "net_spin_μB": 0, "structure": "One Se lies 1.35 Å from the sheet's middle plane, bridging two atoms, with 1 Se at 2.38 Å, 1 Ge at 2.40 Å and 1 Hf at 3.16 Å. One Ge lies 0.93 Å along the normal and 0.21 Å sideways from a site of Hf, with 4 Se at 2.37 (×2), 2.38 and 2.40 Å. From it, that site's other neighbours are 2 Se at 3.44 and 3.71 Å. A site of Se is empty, and around it Hf–Hf is 4.31 Å, against 3.77 Å in the perfect sheet. Those two sites are 2.68 Å apart. The sheet bends by 0.2 Å across the cell."}]}, {"charge": 0, "method": "HSE06", "net_spin_μB": 0, "structure": "One Ge lies 0.75 Å along the normal and 0.32 Å sideways from a site of Hf, with 4 Se at 2.38 (×2) and 2.41 (×2) Å. From it, that site's other neighbours are 2 Se at 3.53 Å. The sheet bends by 0.2 Å across the cell.", "Bader_charges_e": ["Ge +1.10"], "one_electron_levels_in_the_gap_eV": {"HSE06": ["1.29: empty, 48% on Hf, 45% on Se, 7% on Ge"], "r²SCAN+rVV10 with spin–orbit coupling": ["0.68 (×2): empty"]}, "nearest_atoms": ["Ge 0.00 0.00 -0.68", "Se 0.00 1.45 1.25", "Se 0.00 -2.35 -1.22", "Se -2.02 0.77 -1.68", "Se 2.02 0.77 -1.67", "Se -2.09 -1.39 1.80", "Se 2.09 -1.39 1.80", "Hf -1.94 2.97 -0.02", "Hf 1.94 2.97 -0.02", "Hf 1.95 -3.48 0.37", "Hf -1.95 -3.48 0.37", "Hf 3.79 -0.40 0.19", "Hf -3.79 -0.40 0.19", "Se 0.00 4.01 -1.56"], "next_states_found": [{"higher_by_eV": {"HSE06": 0.15}, "net_spin_μB": 0, "structure": "One Ge lies on a site of Hf, with 6 Se at 2.57 (×5) and 2.58 Å."}, {"higher_by_eV": {"HSE06": 1.0}, "net_spin_μB": 0, "structure": "One Ge lies 0.16 Å along the normal and 0.19 Å sideways from a site of Hf, with 4 Se at 2.52, 2.67 (×2) and 2.86 Å. From it, that site's other neighbours are 2 Se at 2.89 and 3.36 Å. Of the host's atoms, these have drawn together: Se–Se from 3.77 to 2.41 Å. Of the host's atoms, these have drawn apart: Hf–Se from 2.68 to 3.66 Å. The sheet bends by 0.2 Å across the cell."}]}, {"charge": -1, "method": "HSE06", "net_spin_μB": 1, "structure": "One Ge lies on a site of Hf, with 6 Se at 2.65 (×5) and 2.66 Å.", "largest_moments_μB": ["Ge 0.17", "Se 0.06", "Se 0.06", "Se 0.06", "Se 0.06", "Se 0.06", "Se 0.06"], "Bader_charges_e": ["Ge +0.99"], "one_electron_levels_in_the_gap_eV": {"HSE06": ["0.23: up, filled, 54% on Se, 31% on Hf, 16% on Ge", "0.69: down, empty, 50% on Se, 35% on Hf, 15% on Ge"], "r²SCAN+rVV10 with spin–orbit coupling": ["0.15: empty"]}, "charge_correction_eV": 0.45, "nearest_atoms": ["Ge 0.00 0.00 -0.01", "Se 0.00 -2.16 -1.52", "Se 1.87 1.09 -1.52", "Se 0.00 2.17 1.52", "Se 1.88 -1.08 1.52", "Se -1.88 -1.08 1.52", "Se -1.88 1.09 -1.52", "Hf 1.87 -3.24 0.00", "Hf -1.88 -3.24 0.00", "Hf -1.87 3.25 0.01", "Hf 1.87 3.25 0.01", "Hf 3.74 0.00 -0.01", "Hf -3.75 0.01 0.00"]}, {"charge": -2, "method": "HSE06", "net_spin_μB": 0, "structure": "One Ge lies on a site of Hf, with 6 Se at 2.74 Å.", "Bader_charges_e": ["Ge +0.84"], "one_electron_levels_in_the_gap_eV": {"HSE06": ["0.14: filled, 55% on Se, 28% on Hf, 17% on Ge"], "r²SCAN+rVV10 with spin–orbit coupling": []}, "charge_correction_eV": 1.78, "nearest_atoms": ["Ge 0.00 0.00 0.01", "Se 0.00 -2.26 -1.53", "Se 1.96 1.14 -1.53", "Se -1.97 1.14 -1.54", "Se 1.96 -1.13 1.56", "Se -1.97 -1.13 1.56", "Se 0.00 2.28 1.55", "Hf 1.86 -3.22 0.02", "Hf 3.72 0.00 0.01", "Hf -1.87 -3.22 0.02", "Hf -1.87 3.23 0.01", "Hf 1.86 3.23 0.01", "Hf -3.73 0.01 0.01"]}], "lowest_neutral_shapes_of_the_search": [{"method": "r²SCAN+rVV10, roughly, in the small cell", "above_the_lowest_eV": 0.0, "net_spin_μB": 0, "structure": "One Ge lies 0.76 Å along the normal and 0.33 Å sideways from a site of Hf, with 4 Se at 2.38 (×2) and 2.44 (×2) Å. From it, that site's other neighbours are 2 Se at 3.48 Å."}, {"method": "r²SCAN+rVV10, roughly, in the small cell", "above_the_lowest_eV": 0.01, "net_spin_μB": 0, "structure": "One Ge lies on a site of Hf, with 6 Se at 2.58 (×4), 2.60 and 2.62 Å."}, {"method": "r²SCAN+rVV10, roughly, in the small cell", "above_the_lowest_eV": 0.04, "net_spin_μB": 0, "structure": "One Ge lies 0.28 Å along the normal and 0.23 Å sideways from a site of Hf, with 5 Se at 2.44, 2.53 (×2), 2.56 and 2.58 Å. From it, that site's other neighbours are 1 Se at 3.17 Å."}], "run_times": ["r²SCAN+rVV10 single point in our DFT code (36 atoms): 17 s on 4 vCPUs (AMD EPYC).", "r²SCAN+rVV10 rough relaxations of the search, up to eight in turn, in our DFT code, 15 runs (36 atoms): 42 to 1,091 s each on 4 vCPUs (AMD EPYC 9755).", "relaxations with a learned potential, and not DFT (36 atoms): 7 s on one shared H100.", "r²SCAN+rVV10 single point in our DFT code, 7 runs (108 atoms): 53 to 322 s each on 16 vCPUs (AMD EPYC, AMD EPYC 9755).", "r²SCAN+rVV10 relaxation in our DFT code, 11 runs (108 atoms): 236 to 1,210 s each on 16 vCPUs (AMD EPYC 9755).", "HSE06 single point in our DFT code (108 atoms): 14 s on one H200.", "HSE06 relaxation in our DFT code, 12 runs (108 atoms): 13 to 40 s each on one H100.", "HSE06 search for a lower electronic state in our DFT code, 6 runs (108 atoms): 46 to 71 s each on one H100.", "r²SCAN+rVV10 search for a lower electronic state in our DFT code, 7 runs (108 atoms): 498 to 760 s each on 16 vCPUs (AMD EPYC 9755).", "screened hybrid single point in our DFT code (108 atoms): 35 s on one H200.", "screened hybrid single point with a search for a lower electronic state in our DFT code, 5 runs (108 atoms): 58 to 131 s each on one H100.", "rev-vdW-DF2 single point in our DFT code (108 atoms): 38 s on 16 vCPUs (AMD EPYC).", "rev-vdW-DF2 relaxation with a search for a lower electronic state in our DFT code, 5 runs (108 atoms): 160 to 948 s each on 16 vCPUs (AMD EPYC 9755).", "r²SCAN+rVV10 spin–orbit single point in our DFT code (108 atoms): 21 s on one H100.", "r²SCAN+rVV10 spin–orbit single point with a search for a lower electronic state in our DFT code, 5 runs (108 atoms): 26 to 51 s each on one H100."]}